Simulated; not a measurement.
{"formula": "Li2Mg6Au", "space_group": "P-3m1", "property": "orbital make-up of the electronic states", "method": {"name": "r²SCAN, with Löwdin's projections of the states", "program": "our DFT code", "known_error": "In our tests on 61 crystals, our DFT code and VASP agreed within 0.05 eV on a centre and 1 point on a share nine times in ten, but another choice of orbitals often changes a share by 10 to 60% of itself, and typically moves a centre by 0.1 eV, or by 0.3 for an early metal's d and 0.7 for a metal's p."}, "notes": ["Our DFT code projects the states on free atoms' orbitals, made orthogonal by Löwdin's method, and our own script averages over energy, so counts and shares are approximate.", "A shell's centre is the mean energy of the middle 80% of its filled states, over all its element's atoms, and its marks are the means around their 10% and 90% points. Its count includes its share of the bonds, so a formally empty shell has one too.", "Energies are from the Fermi level, and states are counted down to −12 eV. A shell may have gaps between its marks, so its centre is a mean and needn't be a level. Weight in a distant band can pull a mark far out, and the centre too.", "Densities of states are of both spins, and are converged to about 5%, except beside narrow peaks and in dips. Those at the Fermi level are averaged over about 0.1 eV, so beside a steep edge they take in its tail.", "These states are calculated without spin–orbit coupling, which would split Au 5d."], "caution": "Some of these results are doubtful; see the notes after them.", "values": {"filled_shells": {"Au 5d": {"electrons_per_atom": 9.8, "centre_eV": -4.96, "lower_mark_eV": -5.3, "upper_mark_eV": -4.5}}, "states_at_the_fermi_level_per_eV_per_atom": 0.29, "mean_states_per_eV_per_atom_in_ranges_from_the_fermi_level": {"−1.5 to 0 eV": 0.36, "−0.3 to 0 eV": 0.3, "0 to 0.3 eV": 0.28, "0 to 1.5 eV": 0.28}, "shares_at_the_fermi_level_percent": {"Au 5d": 1, "the rest": 99}, "states_at_the_fermi_level_per_eV_per_atom_of_its_element": {"Au 5d": 0.031}}, "structure": {"cell": {"a": 4.796, "c": 8.835}, "sites": [["Li", "2d", "1/3", "2/3", 0.2188], ["Mg", "2c", 0, 0, 0.3128], ["Mg", "2d", "1/3", "2/3", 0.5501], ["Mg", "2d", "1/3", "2/3", 0.9031], ["Au", "1a", 0, 0, 0]], "relaxed_in": "r²SCAN", "starting_structure": "a calculated one from the Alexandria database"}, "ground_state": {"method": "r²SCAN", "program": "our DFT code", "energy_above_hull_meV_per_atom": 20, "magnetic_order": "none"}, "notes_on_the_results": {"notes": ["Within 1.5 eV of the Fermi level the density of states, per eV and atom and averaged over about 0.1 eV, is highest (0.40) at −1.15 eV. Within 1.5 eV of the Fermi level it is lowest (0.23) at +0.60 eV.", "The rest of the states lies in shells that aren't named, such as most elements' outer s, or in no orbital, as between the atoms. At the Fermi level it is so large that the named shells are a poor description. Most metals' empty p shells aren't projected on, so their neighbours' counts and shares take in part of that weight."]}, "run_times": {"this_property": ["Our DFT code, r²SCAN single point with density of states (9 atoms, 324 k-points, 2,048-point k-mesh for the density of states): 15 s on 16 vCPUs (Intel Xeon)."]}}